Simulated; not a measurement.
{"formula": "Na4LiBr5", "space_group": "R-3m", "property": "spin–orbit splittings at the band edges", "method": {"name": "r²SCAN with spin–orbit coupling", "program": "dft", "known_error": "In our tests on 11 semiconductors with no atom heavier than tellurium, r²SCAN's split-off energies were typically 5% under the measured ones (in Carrier and Wei, arXiv:cond-mat/0403409), while its gaps are usually too narrow, and its spin splittings have had only one test against measurement (Sakano et al., arXiv:1205.3005)."}, "notes": ["The bands, and so the gap, were made self-consistent with spin–orbit coupling, with no atom moved.", "The crystal has an inversion, which with time reversal keeps every level twofold, so no band's spins are split.", "The remaining notes are on the crystal's structure and ground state.", "The gap of a halide in r²SCAN+rVV10 is typically 25 to 35% too narrow, by our tests."], "structure": {"cell": {"a": 4.1, "c": 50.563}, "sites": [["Na", "6c", 0, 0, 0.2009], ["Na", "6c", 0, 0, 0.3974], ["Li", "3a", 0, 0, 0], ["Br", "3b", 0, 0, 0.5], ["Br", "6c", 0, 0, 0.0983], ["Br", "6c", 0, 0, 0.3036]], "relaxed_in": "r²SCAN+rVV10", "starting_structure": "a calculated one from the Alexandria database"}, "values": {"r²SCAN_gap_without_the_coupling_eV": 5.17, "r²SCAN_gap_with_the_coupling_eV": 5.0, "valence_top_at": "Γ", "conduction_bottom_at": "Γ", "valence_spin_splitting_meV": 0, "valence_spin_splitting_coefficient_α_eV_Å": 0, "conduction_spin_splitting_meV": 0, "conduction_spin_splitting_coefficient_α_eV_Å": 0}, "ground_state": {"method": "r²SCAN+rVV10", "program": "dft", "energy_above_hull_meV_per_atom": 7, "magnetic_order": "none"}, "notes_on_the_results": {"notes": ["Without the coupling, the valence edge at Γ has three levels within 2.8 meV. With it, the second pair of levels there lies under 1 meV lower than the first, and the third 110 meV lower. The closest fit to one threefold level has a split-off energy of 110 meV. That doesn't count as a value, since without the coupling another level lies only 106 meV beyond them, and may be among those pairs.", "Without the coupling, the conduction edge isn't a threefold level that lies clear of the other bands, so it gets no split-off energy."]}, "run_times": {"this_property": ["r²SCAN single point, 2 runs (10 atoms): 10 s (49 k-points) and 17 s (196 k-points) on 4 vCPUs (Intel Xeon).", "r²SCAN single point with band energies, 2 runs (10 atoms, 49 k-points): 10 s (bands at 3 k-points) and 16 s (bands at 28 k-points) on 4 vCPUs (Intel Xeon).", "r²SCAN+SOC single point with band energies (10 atoms, 49 k-points, with a search for the band edges over many further k-points): 7 s on 16 vCPUs (Intel Xeon).", "Together these used 5.4 vCPU-minutes."]}}